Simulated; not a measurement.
{"material": "monolayer ZrNCl on Re(10-10)", "family": "contacts to monolayer semiconductors", "design": {"channel": "ZrNCl", "contact": "Re", "face": "(10-10)"}, "system": "monolayer ZrNCl on Re(10-10)", "channel": "ZrNCl", "contact": "Re", "contact_structure": "hcp", "contact_face": "(10-10)", "method": "One unstrained sheet on a slab of the contact, relaxed in r²SCAN+rVV10 by our DFT code, with 0.1 eV of Gaussian smearing, from a structure that the learned potential PET-MAD had chosen and relaxed. The free sheet's HSE06 band edges, with spin–orbit shifts from r²SCAN in VASP, are placed by the electrostatic potential at the sheet's innermost atoms. The values are the cells' weighted mean.", "check_against_measurements": {"summary": "Against published spectra of 18 monolayers on clean conductors (such as those of Bruix et al.), hole barriers were 0.20 eV off (root mean square, and 0.64 at worst), and the change from one channel to another 0.13 eV off, while three monolayer transistors' electron barriers (Xing et al. and Liu et al.) were 0.16 to 0.63 eV under the calculated ones. The change from one contact to another is much less sure: in those spectra it was 0.23 eV off, no better than predicting no change (0.20), and in devices, mostly of thicker flakes that were calculated as one sheet, it was 0.34 eV off against 0.42, a gain that rests on one laboratory's series, with only 5 of 14 large calculated changes measured at half their size or more. One more measured contact gave no result, as its relaxation didn't settle. A later comparison, with one spectrum each of MoSSe, WSSe, PtTe₂, phosphorene, arsenene and PbI₂ (such as that of Sakano et al.), was worse: their hole barriers were 0.38 eV off (0.73 for phosphorene), and a change of channel 0.41 eV, against 0.73 for predicting none. Beyond those, only the dichalcogenides of Mo and W, PtSe₂, InSe and GaSe were compared. The other properties, the metallic compounds and most of the other contacts weren't.", "properties": {"electron barrier": {"bar": "missed, with an error of 0.23 eV in a change of contact in spectra, against 0.20 for predicting no change, though it met the bar in devices and, over all the spectra, for a change of channel", "least_change_taken_as_resolved": "0.45 eV"}, "hole barrier": {"bar": "missed, with an error of 0.23 eV in a change of contact in spectra, against 0.20 for predicting no change, though it met the bar in devices and, over all the spectra, for a change of channel", "least_change_taken_as_resolved": "0.45 eV"}}, "failed": {"a barrier's change between two contacts, against spectra": "an error in a change of 0.23 eV, against a bar of 0.40 and 0.20 for predicting no change, though it beat that against devices"}}, "limits": "This is an ideal, clean and static contact to an undoped sheet, unlike a metal that is evaporated straight onto one. The free sheet's edges are moved rigidly, which leaves out the contact's screening of the gap and the mixing of their states. Barriers read from transistors can be far lower. Only pure Fe, Co and Ni have spin, and no charge density wave is looked for, though a contact's free top layer can relax into one. The sheet can shift one thin slab's work function by up to about 0.3 eV.", "caution": "Some of these results are doubtful; see the notes after them.", "definitions": "The electron barrier is the sheet's conduction edge less the Fermi level, and the hole barrier the Fermi level less its valence edge. The spacing is between the two facing planes of atoms. The work of separation parts the two without letting either relax.", "free_sheet": {"structure": "β", "lattice_A": [3.604, 3.604], "ionisation_energy_eV": 7.379, "electron_affinity_eV": 4.498}, "values": {"electron_barrier_eV": 0.094, "hole_barrier_eV": 2.787, "work_function_of_slab_underside_eV": 4.795, "vacuum_level_change_on_adding_sheet_eV": -0.11, "rigid_work_of_separation_J_per_m2": 0.543, "spacing_between_outer_planes_A": 2.74}, "cells": [{"contact_thickness": "8 planes", "contact_strains": [0.0208, -0.0008], "area_A2": 112.46, "weight": 0.5, "values": {"electron_barrier_eV": 0.095, "hole_barrier_eV": 2.786, "work_function_of_slab_underside_eV": 4.802, "vacuum_level_change_on_adding_sheet_eV": -0.118, "rigid_work_of_separation_J_per_m2": 0.539, "spacing_between_outer_planes_A": 2.748}, "largest_force_eV_per_A": 0.007, "structure_from_learned_potential": {"cell_A": [[-7.207, 0.0, 0.0], [-1.802, -15.604, 0.0], [0.0, 0.0, 30.66]], "symbols": ["Zr", "Zr", "N", "N", "Cl", "Cl", "Zr", "Zr", "N", "N", "Cl", "Cl", "Zr", "Zr", "N", "N", "Cl", "Cl", "Zr", "Zr", "N", "N", "Cl", "Cl", "Zr", "Zr", "N", "N", "Cl", "Cl", "Zr", "Zr", "N", "N", "Cl", "Cl", "Zr", "Zr", "N", "N", "Cl", "Cl", "Zr", "Zr", "N", "N", "Cl", "Cl", "Zr", "Zr", "N", "N", "Cl", "Cl", "Zr", "Zr", "N", "N", "Cl", "Cl", "Re", "Re", "Re", "Re", "Re", "Re", "Re", "Re", "Re", "Re", "Re", "Re", "Re", "Re", "Re", "Re", "Re", "Re", "Re", "Re", "Re", "Re", "Re", "Re", "Re", "Re", "Re", "Re", "Re", "Re", "Re", "Re", "Re", "Re", "Re", "Re", "Re", "Re", "Re", "Re", "Re", "Re", "Re", "Re", "Re", "Re", "Re", "Re", "Re", "Re", "Re", "Re", "Re", "Re", "Re", "Re", "Re", "Re", "Re", "Re", "Re", "Re", "Re", "Re", "Re", "Re", "Re", "Re", "Re", "Re", "Re", "Re"], "positions_A": [[-12.782, -15.213, 21.837], [-10.967, -14.186, 19.252], [-12.794, -15.195, 19.624], [-10.972, -14.186, 21.38], [-12.789, -13.142, 23.646], [-12.891, -13.013, 17.275], [-9.169, -15.227, 21.85], [-7.392, -14.155, 19.252], [-9.155, -15.239, 19.66], [-7.377, -14.166, 21.39], [-9.195, -13.149, 23.652], [-9.217, -13.151, 17.442], [-11.012, -12.097, 21.85], [-9.222, -11.063, 19.25], [-11.035, -12.096, 19.639], [-9.218, -11.071, 21.396], [-11.018, -10.02, 23.657], [-11.018, -9.914, 17.335], [-12.819, -8.969, 21.854], [-11.004, -7.938, 19.247], [-12.832, -8.959, 19.631], [-11.02, -7.936, 21.391], [-12.814, -6.898, 23.658], [-12.802, -6.9, 17.248], [-7.401, -12.087, 21.857], [-5.614, -11.039, 19.245], [-7.403, -12.078, 19.66], [-5.602, -11.043, 21.388], [-7.411, -10.028, 23.66], [-7.529, -10.015, 17.312], [-9.22, -8.984, 21.865], [-7.438, -7.945, 19.257], [-9.223, -8.994, 19.678], [-7.422, -7.949, 21.404], [-9.217, -6.898, 23.659], [-9.188, -6.911, 17.438], [-11.001, -5.856, 21.85], [-9.18, -4.84, 19.242], [-11.012, -5.854, 19.639], [-9.193, -4.833, 21.387], [-10.991, -3.768, 23.643], [-10.849, -3.776, 17.289], [-7.392, -5.864, 21.861], [-5.594, -4.821, 19.247], [-7.37, -5.88, 19.665], [-5.593, -4.814, 21.393], [-7.39, -3.778, 23.649], [-7.365, -3.906, 17.343], [-9.173, -2.746, 21.842], [-7.37, -1.71, 19.246], [-9.164, -2.756, 19.65], [-7.365, -1.711, 21.384], [-9.179, -0.66, 23.639], [-9.149, -0.644, 17.433], [-5.563, -2.739, 21.841], [-3.749, -1.692, 19.235], [-5.552, -2.746, 19.626], [-3.762, -1.686, 21.37], [-5.569, -0.658, 23.64], [-5.551, -0.75, 17.292], [-1.159, -10.4, 14.65], [-3.984, -13.875, 14.585], [-0.626, -5.179, 14.656], [-3.372, -8.695, 14.661], [-6.162, -12.159, 14.64], [-0.014, 0.002, 14.583], [-2.839, -3.47, 14.653], [-5.605, -6.938, 14.708], [-5.044, -1.719, 14.629], [-8.678, -12.978, 13.99], [-2.528, -0.887, 13.99], [-8.089, -7.774, 13.97], [-3.672, -11.268, 13.969], [-6.502, -14.735, 13.968], [-7.535, -2.599, 13.97], [-3.12, -6.09, 13.971], [-5.88, -9.523, 13.97], [-5.328, -4.339, 13.967], [-7.307, -11.27, 12.408], [-2.903, -14.737, 12.408], [-6.707, -6.068, 12.408], [-2.302, -9.536, 12.408], [-5.105, -13.004, 12.408], [-6.106, -0.867, 12.408], [-1.702, -4.334, 12.408], [-4.505, -7.802, 12.408], [-3.904, -2.601, 12.408], [-7.608, -13.87, 11.631], [-1.401, -1.734, 11.631], [-7.007, -8.669, 11.631], [-2.603, -12.137, 11.631], [-5.406, -15.604, 11.631], [-6.406, -3.468, 11.631], [-2.002, -6.935, 11.631], [-4.805, -10.403, 11.631], [-4.204, -5.201, 11.631], [-6.206, -12.137, 9.982], [-1.802, -15.604, 9.982], [-5.606, -6.935, 9.982], [-1.201, -10.403, 9.982], [-4.004, -13.87, 9.982], [-5.005, -1.734, 9.982], [-0.601, -5.201, 9.982], [-3.403, -8.669, 9.982], [-2.803, -3.468, 9.982], [-6.507, -14.737, 9.198], [-0.3, -2.601, 9.198], [-5.906, -9.536, 9.198], [-1.502, -13.004, 9.198], [-2.502, -0.867, 9.198], [-5.305, -4.334, 9.198], [-0.901, -7.802, 9.198], [-3.704, -11.27, 9.198], [-3.103, -6.068, 9.198], [-5.105, -13.004, 7.617], [-6.106, -0.867, 7.617], [-4.505, -7.802, 7.617], [-7.307, -11.27, 7.617], [-2.903, -14.737, 7.617], [-3.904, -2.601, 7.617], [-6.707, -6.068, 7.617], [-2.302, -9.536, 7.617], [-1.702, -4.334, 7.617], [-5.406, -15.604, 7.0], [-6.406, -3.468, 7.0], [-4.805, -10.403, 7.0], [-7.608, -13.87, 7.0], [-1.401, -1.734, 7.0], [-4.204, -5.201, 7.0], [-7.007, -8.669, 7.0], [-2.603, -12.137, 7.0], [-2.002, -6.935, 7.0]]}, "structure_after_dft": {"cell_A": [[-7.207, 0.0, 0.0], [-1.802, -15.604, 0.0], [0.0, 0.0, 30.66]], "symbols": ["Zr", "Zr", "N", "N", "Cl", "Cl", "Zr", "Zr", "N", "N", "Cl", "Cl", "Zr", "Zr", "N", "N", "Cl", "Cl", "Zr", "Zr", "N", "N", "Cl", "Cl", "Zr", "Zr", "N", "N", "Cl", "Cl", "Zr", "Zr", "N", "N", "Cl", "Cl", "Zr", "Zr", "N", "N", "Cl", "Cl", "Zr", "Zr", "N", "N", "Cl", "Cl", "Zr", "Zr", "N", "N", "Cl", "Cl", "Zr", "Zr", "N", "N", "Cl", "Cl", "Re", "Re", "Re", "Re", "Re", "Re", "Re", "Re", "Re", "Re", "Re", "Re", "Re", "Re", "Re", "Re", "Re", "Re", "Re", "Re", "Re", "Re", "Re", "Re", "Re", "Re", "Re", "Re", "Re", "Re", "Re", "Re", "Re", "Re", "Re", "Re", "Re", "Re", "Re", "Re", "Re", "Re", "Re", "Re", "Re", "Re", "Re", "Re", "Re", "Re", "Re", "Re", "Re", "Re", "Re", "Re", "Re", "Re", "Re", "Re", "Re", "Re", "Re", "Re", "Re", "Re", "Re", "Re", "Re", "Re", "Re", "Re"], "positions_A": [[-12.792, -15.218, 21.834], [-10.978, -14.187, 19.252], [-12.803, -15.203, 19.64], [-10.987, -14.185, 21.391], [-12.795, -13.144, 23.648], [-12.844, -13.062, 17.316], [-9.183, -15.227, 21.845], [-7.4, -14.166, 19.252], [-9.172, -15.235, 19.671], [-7.386, -14.174, 21.397], [-9.197, -13.148, 23.652], [-9.217, -13.151, 17.442], [-11.009, -12.1, 21.845], [-9.217, -11.064, 19.253], [-11.025, -12.097, 19.661], [-9.211, -11.066, 21.405], [-11.013, -10.022, 23.657], [-11.004, -9.96, 17.39], [-12.816, -8.975, 21.847], [-11.002, -7.943, 19.251], [-12.826, -8.967, 19.65], [-11.017, -7.938, 21.4], [-12.806, -6.896, 23.657], [-12.797, -6.903, 17.308], [-7.402, -12.095, 21.849], [-5.607, -11.049, 19.249], [-7.4, -12.088, 19.668], [-5.603, -11.052, 21.398], [-7.405, -10.025, 23.659], [-7.495, -10.028, 17.344], [-9.214, -8.982, 21.859], [-7.429, -7.942, 19.258], [-9.212, -8.988, 19.689], [-7.412, -7.944, 21.41], [-9.209, -6.899, 23.659], [-9.188, -6.909, 17.438], [-11.0, -5.858, 21.844], [-9.183, -4.835, 19.249], [-11.006, -5.855, 19.654], [-9.194, -4.827, 21.399], [-10.991, -3.772, 23.647], [-10.881, -3.763, 17.323], [-7.393, -5.862, 21.855], [-5.594, -4.819, 19.25], [-7.375, -5.872, 19.678], [-5.59, -4.816, 21.399], [-7.387, -3.777, 23.651], [-7.374, -3.858, 17.393], [-9.181, -2.742, 21.841], [-7.381, -1.71, 19.248], [-9.176, -2.75, 19.668], [-7.373, -1.708, 21.394], [-9.184, -0.66, 23.644], [-9.162, -0.644, 17.436], [-5.573, -2.739, 21.838], [-3.76, -1.692, 19.24], [-5.56, -2.743, 19.644], [-3.772, -1.691, 21.385], [-5.576, -0.657, 23.644], [-5.584, -0.719, 17.326], [-1.157, -10.4, 14.641], [-3.997, -13.874, 14.589], [-0.615, -5.187, 14.62], [-3.386, -8.688, 14.622], [-6.168, -12.157, 14.624], [-0.006, 0.002, 14.592], [-2.846, -3.469, 14.647], [-5.604, -6.936, 14.662], [-5.043, -1.716, 14.617], [-8.687, -12.987, 13.962], [-2.524, -0.883, 13.961], [-8.099, -7.788, 13.945], [-3.675, -11.268, 13.942], [-6.506, -14.737, 13.927], [-7.539, -2.604, 13.944], [-3.115, -6.08, 13.946], [-5.889, -9.536, 13.938], [-5.324, -4.332, 13.936], [-7.307, -11.27, 12.374], [-2.903, -14.737, 12.374], [-6.707, -6.068, 12.374], [-2.302, -9.536, 12.374], [-5.105, -13.004, 12.374], [-6.106, -0.867, 12.374], [-1.702, -4.334, 12.374], [-4.505, -7.802, 12.374], [-3.904, -2.601, 12.374], [-7.608, -13.87, 11.629], [-1.401, -1.734, 11.629], [-7.007, -8.669, 11.629], [-2.603, -12.137, 11.629], [-5.406, -15.604, 11.629], [-6.406, -3.468, 11.629], [-2.002, -6.935, 11.629], [-4.805, -10.403, 11.629], [-4.204, -5.201, 11.629], [-6.206, -12.137, 9.973], [-1.802, -15.604, 9.973], [-5.606, -6.935, 9.973], [-1.201, -10.403, 9.973], [-4.004, -13.87, 9.973], [-5.005, -1.734, 9.973], [-0.601, -5.201, 9.973], [-3.403, -8.669, 9.973], [-2.803, -3.468, 9.973], [-6.507, -14.737, 9.231], [-0.3, -2.601, 9.231], [-5.906, -9.536, 9.231], [-1.502, -13.004, 9.231], [-2.502, -0.867, 9.231], [-5.305, -4.334, 9.231], [-0.901, -7.802, 9.231], [-3.704, -11.27, 9.231], [-3.103, -6.068, 9.231], [-5.105, -13.004, 7.627], [-6.106, -0.867, 7.627], [-4.505, -7.802, 7.627], [-7.307, -11.27, 7.627], [-2.903, -14.737, 7.627], [-3.904, -2.601, 7.627], [-6.707, -6.068, 7.627], [-2.302, -9.536, 7.627], [-1.702, -4.334, 7.627], [-5.406, -15.604, 7.0], [-6.406, -3.468, 7.0], [-4.805, -10.403, 7.0], [-7.608, -13.87, 7.0], [-1.401, -1.734, 7.0], [-4.204, -5.201, 7.0], [-7.007, -8.669, 7.0], [-2.603, -12.137, 7.0], [-2.002, -6.935, 7.0]]}}, {"contact_thickness": "10 planes", "contact_strains": [0.0208, -0.0008], "area_A2": 112.46, "weight": 0.5, "values": {"electron_barrier_eV": 0.093, "hole_barrier_eV": 2.788, "work_function_of_slab_underside_eV": 4.788, "vacuum_level_change_on_adding_sheet_eV": -0.102, "rigid_work_of_separation_J_per_m2": 0.547, "spacing_between_outer_planes_A": 2.733}, "largest_force_eV_per_A": 0.033, "structure_from_learned_potential": {"cell_A": [[-7.207, 0.0, 0.0], [-1.802, -15.604, 0.0], [0.0, 0.0, 33.051]], "symbols": ["Zr", "Zr", "N", "N", "Cl", "Cl", "Zr", "Zr", "N", "N", "Cl", "Cl", "Zr", "Zr", "N", "N", "Cl", "Cl", "Zr", "Zr", "N", "N", "Cl", "Cl", "Zr", "Zr", "N", "N", "Cl", "Cl", "Zr", "Zr", "N", "N", "Cl", "Cl", "Zr", "Zr", "N", "N", "Cl", "Cl", "Zr", "Zr", "N", "N", "Cl", "Cl", "Zr", "Zr", "N", "N", "Cl", "Cl", "Zr", "Zr", "N", "N", "Cl", "Cl", "Re", "Re", "Re", "Re", "Re", "Re", "Re", "Re", "Re", "Re", "Re", "Re", "Re", "Re", "Re", "Re", "Re", "Re", "Re", "Re", "Re", "Re", "Re", "Re", "Re", "Re", "Re", "Re", "Re", "Re", "Re", "Re", "Re", "Re", "Re", "Re", "Re", "Re", "Re", "Re", "Re", "Re", "Re", "Re", "Re", "Re", "Re", "Re", "Re", "Re", "Re", "Re", "Re", "Re", "Re", "Re", "Re", "Re", "Re", "Re", "Re", "Re", "Re", "Re", "Re", "Re", "Re", "Re", "Re", "Re", "Re", "Re", "Re", "Re", "Re", "Re", "Re", "Re", "Re", "Re", "Re", "Re", "Re", "Re", "Re", "Re", "Re", "Re", "Re", "Re"], "positions_A": [[-12.781, -15.215, 24.228], [-10.966, -14.188, 21.643], [-12.794, -15.197, 22.016], [-10.972, -14.187, 23.771], [-12.788, -13.143, 26.037], [-12.888, -13.019, 19.665], [-9.169, -15.229, 24.242], [-7.391, -14.158, 21.644], [-9.155, -15.242, 22.053], [-7.377, -14.168, 23.782], [-9.195, -13.152, 26.043], [-9.214, -13.154, 19.832], [-11.011, -12.099, 24.241], [-9.221, -11.065, 21.641], [-11.033, -12.098, 22.03], [-9.217, -11.073, 23.788], [-11.017, -10.021, 26.048], [-11.017, -9.919, 19.727], [-12.818, -8.971, 24.244], [-11.003, -7.941, 21.637], [-12.83, -8.96, 22.022], [-11.018, -7.938, 23.781], [-12.812, -6.9, 26.048], [-12.8, -6.902, 19.632], [-7.4, -12.089, 24.248], [-5.612, -11.041, 21.635], [-7.402, -12.079, 22.052], [-5.6, -11.044, 23.778], [-7.409, -10.03, 26.051], [-7.526, -10.017, 19.703], [-9.219, -8.987, 24.256], [-7.436, -7.948, 21.647], [-9.221, -8.997, 22.068], [-7.42, -7.952, 23.795], [-9.216, -6.902, 26.05], [-9.188, -6.914, 19.828], [-11.0, -5.86, 24.241], [-9.18, -4.843, 21.632], [-11.011, -5.857, 22.03], [-9.192, -4.836, 23.778], [-10.99, -3.771, 26.034], [-10.853, -3.777, 19.68], [-7.391, -5.868, 24.251], [-5.594, -4.823, 21.637], [-7.37, -5.883, 22.056], [-5.592, -4.818, 23.783], [-7.39, -3.782, 26.04], [-7.366, -3.908, 19.735], [-9.173, -2.749, 24.234], [-7.37, -1.712, 21.638], [-9.164, -2.76, 22.041], [-7.365, -1.714, 23.775], [-9.179, -0.662, 26.03], [-9.149, -0.647, 19.824], [-5.562, -2.742, 24.232], [-3.749, -1.694, 21.625], [-5.553, -2.749, 22.018], [-3.761, -1.689, 23.76], [-5.568, -0.661, 26.031], [-5.552, -0.749, 19.684], [-1.159, -10.398, 17.03], [-3.984, -13.875, 16.966], [-0.626, -5.178, 17.036], [-3.372, -8.695, 17.041], [-6.162, -12.158, 17.021], [-0.014, 0.003, 16.964], [-2.839, -3.471, 17.034], [-5.604, -6.937, 17.089], [-5.044, -1.718, 17.011], [-8.678, -12.976, 16.372], [-2.53, -0.887, 16.372], [-8.088, -7.772, 16.352], [-3.672, -11.268, 16.35], [-6.502, -14.734, 16.349], [-7.536, -2.598, 16.351], [-3.12, -6.09, 16.352], [-5.88, -9.522, 16.351], [-5.328, -4.338, 16.347], [-7.307, -11.27, 14.791], [-2.903, -14.737, 14.791], [-6.707, -6.068, 14.791], [-2.302, -9.536, 14.791], [-5.105, -13.004, 14.791], [-6.106, -0.867, 14.791], [-1.702, -4.334, 14.791], [-4.505, -7.802, 14.791], [-3.904, -2.601, 14.791], [-7.608, -13.87, 13.996], [-1.401, -1.734, 13.996], [-7.007, -8.669, 13.996], [-2.603, -12.137, 13.996], [-5.406, -15.604, 13.996], [-6.406, -3.468, 13.996], [-2.002, -6.935, 13.996], [-4.805, -10.403, 13.996], [-4.204, -5.201, 13.996], [-6.206, -12.137, 12.373], [-1.802, -15.604, 12.373], [-5.606, -6.935, 12.373], [-1.201, -10.403, 12.373], [-4.004, -13.87, 12.373], [-5.005, -1.734, 12.373], [-0.601, -5.201, 12.373], [-3.403, -8.669, 12.373], [-2.803, -3.468, 12.373], [-6.507, -14.737, 11.62], [-0.3, -2.601, 11.62], [-5.906, -9.536, 11.62], [-1.502, -13.004, 11.62], [-2.502, -0.867, 11.62], [-5.305, -4.334, 11.62], [-0.901, -7.802, 11.62], [-3.704, -11.27, 11.62], [-3.103, -6.068, 11.62], [-5.105, -13.004, 9.998], [-6.106, -0.867, 9.998], [-4.505, -7.802, 9.998], [-7.307, -11.27, 9.998], [-2.903, -14.737, 9.998], [-3.904, -2.601, 9.998], [-6.707, -6.068, 9.998], [-2.302, -9.536, 9.998], [-1.702, -4.334, 9.998], [-5.406, -15.604, 9.201], [-6.406, -3.468, 9.201], [-4.805, -10.403, 9.201], [-7.608, -13.87, 9.201], [-1.401, -1.734, 9.201], [-4.204, -5.201, 9.201], [-7.007, -8.669, 9.201], [-2.603, -12.137, 9.201], [-2.002, -6.935, 9.201], [-4.004, -13.87, 7.617], [-5.005, -1.734, 7.617], [-3.403, -8.669, 7.617], [-6.206, -12.137, 7.617], [-1.802, -15.604, 7.617], [-2.803, -3.468, 7.617], [-5.606, -6.935, 7.617], [-1.201, -10.403, 7.617], [-0.601, -5.201, 7.617], [-2.502, -0.867, 7.0], [-5.305, -4.334, 7.0], [-3.704, -11.27, 7.0], [-6.507, -14.737, 7.0], [-0.3, -2.601, 7.0], [-3.103, -6.068, 7.0], [-5.906, -9.536, 7.0], [-1.502, -13.004, 7.0], [-0.901, -7.802, 7.0]]}, "structure_after_dft": {"cell_A": [[-7.207, 0.0, 0.0], [-1.802, -15.604, 0.0], [0.0, 0.0, 33.051]], "symbols": ["Zr", "Zr", "N", "N", "Cl", "Cl", "Zr", "Zr", "N", "N", "Cl", "Cl", "Zr", "Zr", "N", "N", "Cl", "Cl", "Zr", "Zr", "N", "N", "Cl", "Cl", "Zr", "Zr", "N", "N", "Cl", "Cl", "Zr", "Zr", "N", "N", "Cl", "Cl", "Zr", "Zr", "N", "N", "Cl", "Cl", "Zr", "Zr", "N", "N", "Cl", "Cl", "Zr", "Zr", "N", "N", "Cl", "Cl", "Zr", "Zr", "N", "N", "Cl", "Cl", "Re", "Re", "Re", "Re", "Re", "Re", "Re", "Re", "Re", "Re", "Re", "Re", "Re", "Re", "Re", "Re", "Re", "Re", "Re", "Re", "Re", "Re", "Re", "Re", "Re", "Re", "Re", "Re", "Re", "Re", "Re", "Re", "Re", "Re", "Re", "Re", "Re", "Re", "Re", "Re", "Re", "Re", "Re", "Re", "Re", "Re", "Re", "Re", "Re", "Re", "Re", "Re", "Re", "Re", "Re", "Re", "Re", "Re", "Re", "Re", "Re", "Re", "Re", "Re", "Re", "Re", "Re", "Re", "Re", "Re", "Re", "Re", "Re", "Re", "Re", "Re", "Re", "Re", "Re", "Re", "Re", "Re", "Re", "Re", "Re", "Re", "Re", "Re", "Re", "Re"], "positions_A": [[-12.791, -15.222, 24.206], [-10.979, -14.189, 21.626], [-12.802, -15.208, 22.013], [-10.987, -14.187, 23.764], [-12.795, -13.148, 26.022], [-12.844, -13.068, 19.695], [-9.183, -15.229, 24.217], [-7.399, -14.168, 21.627], [-9.172, -15.236, 22.042], [-7.385, -14.178, 23.77], [-9.197, -13.152, 26.026], [-9.216, -13.15, 19.815], [-11.009, -12.103, 24.22], [-9.216, -11.068, 21.63], [-11.025, -12.098, 22.035], [-9.211, -11.07, 23.781], [-11.013, -10.024, 26.032], [-11.007, -9.958, 19.758], [-12.816, -8.978, 24.222], [-11.001, -7.947, 21.627], [-12.826, -8.97, 22.024], [-11.016, -7.941, 23.775], [-12.806, -6.898, 26.031], [-12.796, -6.907, 19.683], [-7.402, -12.099, 24.224], [-5.607, -11.051, 21.626], [-7.4, -12.09, 22.043], [-5.603, -11.054, 23.774], [-7.404, -10.027, 26.034], [-7.496, -10.028, 19.716], [-9.213, -8.985, 24.234], [-7.428, -7.946, 21.634], [-9.212, -8.992, 22.063], [-7.412, -7.946, 23.785], [-9.208, -6.9, 26.033], [-9.187, -6.913, 19.81], [-10.999, -5.861, 24.218], [-9.181, -4.839, 21.622], [-11.005, -5.858, 22.027], [-9.193, -4.83, 23.772], [-10.99, -3.774, 26.019], [-10.879, -3.771, 19.694], [-7.392, -5.864, 24.228], [-5.592, -4.823, 21.624], [-7.374, -5.875, 22.05], [-5.589, -4.819, 23.772], [-7.386, -3.778, 26.023], [-7.371, -3.87, 19.756], [-9.179, -2.746, 24.213], [-7.38, -1.712, 21.621], [-9.174, -2.754, 22.038], [-7.372, -1.709, 23.766], [-9.183, -0.663, 26.016], [-9.16, -0.648, 19.808], [-5.572, -2.741, 24.209], [-3.759, -1.696, 21.613], [-5.56, -2.746, 22.014], [-3.771, -1.696, 23.757], [-5.575, -0.662, 26.016], [-5.581, -0.723, 19.698], [-1.158, -10.398, 17.026], [-3.996, -13.873, 16.975], [-0.616, -5.187, 17.013], [-3.385, -8.686, 17.013], [-6.17, -12.156, 17.006], [-0.008, 0.002, 16.978], [-2.845, -3.47, 17.032], [-5.604, -6.936, 17.05], [-5.043, -1.716, 17.001], [-8.688, -12.987, 16.331], [-2.523, -0.884, 16.329], [-8.098, -7.788, 16.315], [-3.676, -11.267, 16.314], [-6.506, -14.738, 16.302], [-7.538, -2.605, 16.315], [-3.114, -6.08, 16.316], [-5.889, -9.534, 16.308], [-5.324, -4.335, 16.307], [-7.307, -11.27, 14.758], [-2.903, -14.737, 14.758], [-6.707, -6.068, 14.758], [-2.302, -9.536, 14.758], [-5.105, -13.004, 14.758], [-6.106, -0.867, 14.758], [-1.702, -4.334, 14.758], [-4.505, -7.802, 14.758], [-3.904, -2.601, 14.758], [-7.608, -13.87, 13.999], [-1.401, -1.734, 13.999], [-7.007, -8.669, 13.999], [-2.603, -12.137, 13.999], [-5.406, -15.604, 13.999], [-6.406, -3.468, 13.999], [-2.002, -6.935, 13.999], [-4.805, -10.403, 13.999], [-4.204, -5.201, 13.999], [-6.206, -12.137, 12.379], [-1.802, -15.604, 12.379], [-5.606, -6.935, 12.379], [-1.201, -10.403, 12.379], [-4.004, -13.87, 12.379], [-5.005, -1.734, 12.379], [-0.601, -5.201, 12.379], [-3.403, -8.669, 12.379], [-2.803, -3.468, 12.379], [-6.507, -14.737, 11.624], [-0.3, -2.601, 11.624], [-5.906, -9.536, 11.624], [-1.502, -13.004, 11.624], [-2.502, -0.867, 11.624], [-5.305, -4.334, 11.624], [-0.901, -7.802, 11.624], [-3.704, -11.27, 11.624], [-3.103, -6.068, 11.624], [-5.105, -13.004, 9.997], [-6.106, -0.867, 9.997], [-4.505, -7.802, 9.997], [-7.307, -11.27, 9.997], [-2.903, -14.737, 9.997], [-3.904, -2.601, 9.997], [-6.707, -6.068, 9.997], [-2.302, -9.536, 9.997], [-1.702, -4.334, 9.997], [-5.406, -15.604, 9.248], [-6.406, -3.468, 9.248], [-4.805, -10.403, 9.248], [-7.608, -13.87, 9.248], [-1.401, -1.734, 9.248], [-4.204, -5.201, 9.248], [-7.007, -8.669, 9.248], [-2.603, -12.137, 9.248], [-2.002, -6.935, 9.248], [-4.004, -13.87, 7.661], [-5.005, -1.734, 7.661], [-3.403, -8.669, 7.661], [-6.206, -12.137, 7.661], [-1.802, -15.604, 7.661], [-2.803, -3.468, 7.661], [-5.606, -6.935, 7.661], [-1.201, -10.403, 7.661], [-0.601, -5.201, 7.661], [-2.502, -0.867, 7.015], [-5.305, -4.334, 7.015], [-3.704, -11.27, 7.015], [-6.507, -14.737, 7.015], [-0.3, -2.601, 7.015], [-3.103, -6.068, 7.015], [-5.906, -9.536, 7.015], [-1.502, -13.004, 7.015], [-0.901, -7.802, 7.015]]}}], "notes_on_the_results": {"notes": ["in the slab's own method the sheet's conduction edge lies at −0.16 eV from the Fermi level, so with 0.1 eV of smearing electrons enter that band and hold the Fermi level there; the electron barrier uses HSE06's edge with its spin–orbit shift, which lies at +0.26 eV from that one", "some of the sheet's atoms lie about a bond's length from the contact's, so mixed states may lie in its gap"]}, "run_times": ["starting structure from the learned potential PET-MAD, 2 runs (132 to 150 atoms): 98 to 117 s each on 16 vCPUs (AMD EPYC).", "r²SCAN+rVV10 relaxation in our DFT code, 2 runs (132 to 150 atoms): 510 to 941 s each on 60 vCPUs (AMD EPYC).", "r²SCAN+rVV10 single point in our DFT code, 2 runs (132 to 150 atoms): 387 to 417 s each on 60 vCPUs (AMD EPYC, Intel Xeon).", "r²SCAN+rVV10 single points on the whole and its two parts in our DFT code, 2 runs (132 to 150 atoms): 326 to 508 s each on 60 vCPUs (AMD EPYC, Intel Xeon)."]}